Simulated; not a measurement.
{"material": "amorphous SiO₂/largely crystalline HfO₂ with an oxide layer of Ce, at 10.9×10¹⁴ cations/cm²", "family": "thinner and thicker dipole layers between amorphous silica and largely crystalline hafnia", "design": {"dopant": "Ce", "codopant": null, "share": 50, "cations": 12}, "added_cations_1e14_per_cm2": {"Ce": 10.88}, "method": "Learned potentials made this structure. NEP89 quenched the two films, and PET-MAD relaxed them, and then, with every mass set to 25 u, melted the middle of the stack at 5000 K, held it at 3200 K for 4.5 ps, cooled it to 1400 K in 9 ps and then to 100 K, and relaxed it. r²SCAN at 500 eV (PAW, Γ point, dipole correction) then relaxed it for up to 12 steps, towards 0.12 eV/Å. Atoms tagged 0 stayed where the potentials put them, and those tagged 2 moved as one body. The undoped stacks' and crystalline oxides' values were calculated beforehand in the DFT code, with the same PAW files. A threshold shift is the vacuum step of a blank, which is the same stack with a layer of HfO₂, less this stack's. The blank's layer has as many cations as this one. What HSE06 adds to the blank is taken from a blank with eight. No cell was tested for whether bonds still join the silica to the hafnia.", "check_against_measurements": "At this dose the method failed its check. With La, Al and Y, mean shifts from the blank were 0.37 V off, where predicting no shift gives 0.29, though the three came out in the measured order. From the stack with no layer, which wasn't the check's zero, they were 0.20 V off. The measured values were interpolated or scaled from other doses, and the other elements and quantities are unchecked at this one. No measured shift was compared for Ce.", "limits": "There is no silicon channel, gate metal or fixed charge, and the layer was put at the interface by hand. The potentials have no explicit long-range electrostatics. PET-MAD's energies favour large dipoles more than r²SCAN's do, so it probably exaggerates differences between layers. The slab's free faces can set its gap. The melt's height is fixed by an assumed volume for each oxide, which the added thickness mostly repeats.", "note": "This is one small glass. Its step scatters from glass to glass by 0.6 to 1.2 V, depending on the layer, so only the mean of many is a prediction. A state's shares are as the DFT code divides it among the atoms, and another division would give other shares.", "zero_of_the_shifts": "The blank only adds HfO₂ to HfO₂, which should shift nothing, yet its vacuum step lies 0.41 ± 0.05 V from that of the stack with no layer, for an unknown cause. So the zero of these shifts is unsure by about that much, and those from the blank were mostly more negative than the measured ones.", "threshold_shift_of_all_cells_V": {"mean": -0.742, "standard_error": 0.063, "cells": 125, "mean_from_the_stack_with_no_layer": -0.341}, "r2SCAN": {"vacuum_step_hafnia_less_silica_eV": -0.547, "slab_gap_eV": 1.466, "highest_filled_state_shares": {"O": 0.94, "Si": 0.0, "Hf": 0.04, "Ce": 0.02}, "lowest_empty_state_shares": {"O": 0.04, "Si": 0.0, "Hf": 0.0, "Ce": 0.96}, "threshold_shift_V": -0.862, "largest_force_left_eV_per_angstrom": 0.595, "dopants": {"Ce": {"effective_coordination_number": 5.38, "oxygen_bond_angstrom": 2.254, "share_of_its_oxygens_on_Si": 0.43, "share_of_its_oxygens_on_Hf": 0.45}}, "Si_O_Si_bridges": 39, "oxygens_on_one_Si": 18, "O_O_bonds": 0}, "structure_from_the_learned_potentials": {"cell_angstrom": [10.5, 10.5, 31.0], "elements": "O O Si O O O O O O O Si O O O Si Si O O Si Si O O Si Si O O Si O Si Si O Si Si Si Si Si O Si Si O Si O Si O O O O O Si O O O O O O Si O O O O O O O Si O O Si O O O O O Hf O O Hf O O O O O Hf Hf Hf O Hf O O O O Hf O O O Hf O O Hf Hf O O O O O O O Hf O O O Hf Hf Hf O O O O O O O O Hf O O O Hf Hf Hf O Hf O Hf O O Hf O O O O Hf Hf Hf O O Ce O O O O O O Ce O O O O O O O Ce O O Ce Ce O Ce Ce O O Ce Ce O O O O O O Ce Ce Ce", "tags": "010111010010110100001001011111000111000000000101000011110111110111111000211212212211112222212211112211211212211121122121221121121222211211221221111111111111111111111111111111111111", "positions_angstrom": [[8.918, 8.432, 8.298], [4.932, 6.608, 9.904], [9.775, 1.052, 7.064], [7.924, 10.113, 10.015], [9.651, 8.245, 10.84], [7.328, 1.347, 15.021], [4.837, 8.443, 7.896], [2.137, 6.126, 13.866], [6.283, 1.078, 8.512], [0.777, 1.049, 6.477], [5.869, 7.225, 11.085], [5.702, 6.305, 5.468], [1.006, 9.933, 10.19], [7.428, 4.652, 11.178], [7.134, 6.383, 6.34], [6.72, 10.43, 15.554], [3.78, 4.45, 5.213], [2.109, 9.531, 5.352], [1.842, 8.138, 6.193], [5.511, 2.351, 7.866], [5.074, 8.533, 11.662], [2.535, 3.349, 7.166], [4.111, 5.93, 5.863], [8.462, 3.702, 10.414], [6.579, 3.515, 7.643], [7.079, 5.304, 16.303], [0.757, 0.924, 9.64], [2.951, 1.729, 14.628], [0.484, 8.962, 11.436], [8.441, 8.597, 9.838], [4.159, 5.885, 7.487], [8.142, 3.76, 7.365], [2.794, 3.078, 8.735], [9.825, 6.051, 18.461], [0.944, 3.485, 11.08], [3.508, 5.984, 16.439], [8.94, 2.442, 6.765], [2.239, 0.499, 6.05], [9.228, 8.556, 6.707], [8.087, 7.658, 5.938], [5.133, 6.892, 8.33], [8.111, 5.044, 6.34], [3.501, 2.99, 5.902], [4.367, 2.756, 8.935], [4.866, 2.257, 6.392], [0.548, 1.876, 10.951], [2.849, 6.98, 5.544], [3.02, 4.425, 16.37], [3.508, 9.333, 8.225], [3.264, 0.193, 7.331], [6.653, 6.576, 7.882], [2.259, 8.384, 7.762], [7.246, 7.637, 10.366], [7.981, 9.353, 15.614], [6.478, 8.001, 17.354], [4.513, 10.0, 11.135], [0.204, 7.961, 6.25], [1.969, 3.965, 9.848], [7.845, 2.184, 10.471], [5.939, 6.269, 12.399], [5.718, 0.57, 10.998], [1.519, 3.644, 12.544], [8.663, 4.085, 8.876], [6.964, 0.895, 10.006], [3.733, 9.766, 9.739], [4.626, 6.133, 17.64], [7.209, 5.201, 12.702], [2.041, 1.621, 8.982], [3.62, 9.066, 17.77], [9.102, 10.183, 6.455], [2.8, 1.732, 5.119], [9.939, 0.973, 8.684], [10.335, 8.101, 25.454], [5.322, 8.068, 21.765], [6.816, 1.25, 20.794], [6.835, 2.854, 25.456], [1.032, 9.675, 16.848], [1.588, 4.147, 25.828], [3.335, 1.378, 24.067], [8.692, 2.6, 22.432], [10.334, 9.353, 23.87], [3.335, 2.852, 25.454], [6.828, 2.897, 21.96], [9.755, 2.777, 18.793], [6.937, 4.439, 20.749], [0.055, 2.5, 21.863], [8.585, 1.708, 25.881], [3.335, 6.629, 24.069], [6.836, 6.628, 24.068], [8.584, 9.397, 25.828], [8.586, 5.516, 24.356], [8.661, 10.388, 22.262], [10.336, 6.631, 24.065], [1.584, 1.706, 25.879], [3.465, 1.098, 21.372], [5.831, 0.379, 16.89], [9.687, 2.282, 16.764], [10.433, 9.704, 21.549], [3.335, 8.102, 25.456], [5.085, 1.706, 25.88], [0.953, 7.893, 21.733], [5.395, 2.982, 17.841], [10.335, 1.38, 24.068], [1.743, 5.388, 22.182], [7.896, 8.244, 21.138], [5.086, 6.956, 25.88], [4.906, 7.925, 18.839], [6.834, 9.352, 23.872], [10.334, 4.103, 23.874], [7.703, 2.726, 18.649], [6.695, 9.791, 21.62], [6.323, 1.158, 18.764], [6.836, 8.101, 25.455], [10.239, 4.027, 20.592], [6.312, 6.651, 19.59], [5.081, 4.147, 25.829], [8.582, 4.148, 25.83], [4.367, 6.7, 15.177], [6.835, 1.379, 24.068], [5.068, 5.553, 22.297], [8.588, 6.956, 25.881], [5.085, 0.266, 24.355], [9.776, 7.375, 17.513], [4.986, 0.15, 22.343], [3.335, 4.102, 23.87], [3.515, 4.321, 21.711], [6.85, 6.47, 21.505], [1.584, 0.267, 24.353], [3.312, 7.289, 19.94], [5.085, 5.517, 24.356], [5.084, 9.396, 25.829], [8.584, 0.267, 24.355], [6.835, 4.101, 23.872], [2.928, 9.712, 20.814], [3.251, 8.089, 21.749], [1.583, 9.397, 25.826], [0.774, 6.14, 19.249], [8.681, 5.839, 22.294], [3.335, 9.351, 23.871], [10.335, 2.852, 25.456], [10.461, 6.02, 21.248], [1.584, 5.517, 24.356], [1.584, 6.956, 25.881], [1.11, 3.33, 18.116], [8.253, 8.689, 18.809], [10.08, 4.208, 14.837], [4.749, 2.728, 22.056], [8.114, 0.13, 18.406], [9.93, 4.133, 11.054], [9.244, 4.676, 17.895], [10.367, 7.613, 14.486], [1.179, 2.952, 15.908], [2.216, 6.911, 16.77], [10.189, 1.4, 20.279], [2.644, 1.53, 17.148], [0.349, 1.22, 14.634], [5.537, 9.503, 14.831], [4.264, 1.363, 19.574], [2.247, 2.771, 21.159], [3.142, 7.845, 13.47], [2.282, 9.475, 14.49], [3.431, 10.358, 12.228], [10.296, 9.544, 15.141], [3.553, 10.498, 16.127], [8.376, 6.164, 13.267], [6.509, 4.698, 18.526], [8.109, 3.305, 15.54], [10.313, 9.158, 19.639], [0.186, 9.946, 12.684], [6.594, 7.225, 15.495], [0.112, 5.839, 13.396], [6.986, 4.01, 13.739], [6.044, 9.552, 19.584], [4.172, 4.498, 19.835], [1.326, 0.57, 22.246], [8.913, 6.423, 19.774], [1.482, 7.776, 11.887], [1.803, 1.078, 13.095], [1.525, 8.203, 18.327], [3.289, 3.155, 18.505]]}, "structure_after_r2SCAN": {"cell_angstrom": [10.5, 10.5, 31.0], "elements": "O O Si O O O O O O O Si O O O Si Si O O Si Si O O Si Si O O Si O Si Si O Si Si Si Si Si O Si Si O Si O Si O O O O O Si O O O O O O Si O O O O O O O Si O O Si O O O O O Hf O O Hf O O O O O Hf Hf Hf O Hf O O O O Hf O O O Hf O O Hf Hf O O O O O O O Hf O O O Hf Hf Hf O O O O O O O O Hf O O O Hf Hf Hf O Hf O Hf O O Hf O O O O Hf Hf Hf O O Ce O O O O O O Ce O O O O O O O Ce O O Ce Ce O Ce Ce O O Ce Ce O O O O O O Ce Ce Ce", "tags": "010111010010110100001001011111000111000000000101000011110111110111111000211212212211112222212211112211211212211121122121221121121222211211221221111111111111111111111111111111111111", "positions_angstrom": [[8.918, 8.432, 8.298], [4.948, 6.656, 9.926], [9.775, 1.052, 7.064], [7.95, 10.227, 9.984], [9.604, 8.439, 10.895], [7.751, 2.028, 15.118], [4.837, 8.443, 7.896], [2.495, 6.126, 13.647], [6.283, 1.078, 8.512], [0.777, 1.049, 6.477], [5.863, 7.371, 11.083], [5.702, 6.305, 5.468], [1.028, 9.955, 10.16], [7.457, 4.692, 11.266], [7.134, 6.383, 6.34], [7.227, 11.164, 15.825], [3.78, 4.45, 5.213], [2.109, 9.531, 5.352], [1.842, 8.138, 6.193], [5.511, 2.351, 7.866], [5.008, 8.625, 11.685], [2.535, 3.349, 7.166], [4.111, 5.93, 5.863], [8.435, 3.753, 10.426], [6.579, 3.515, 7.643], [7.396, 6.164, 16.572], [0.763, 0.941, 9.638], [3.035, 2.185, 14.656], [0.5, 9.057, 11.444], [8.441, 8.706, 9.825], [4.159, 5.885, 7.487], [8.142, 3.76, 7.365], [2.794, 3.078, 8.735], [10.311, 7.006, 18.545], [0.923, 3.513, 11.03], [3.688, 6.897, 16.72], [8.94, 2.442, 6.765], [2.239, 0.499, 6.05], [9.228, 8.556, 6.707], [8.087, 7.658, 5.938], [5.133, 6.892, 8.33], [8.111, 5.044, 6.34], [3.501, 2.99, 5.902], [4.367, 2.756, 8.935], [4.866, 2.257, 6.392], [0.566, 1.9, 10.949], [2.849, 6.98, 5.544], [3.254, 5.346, 16.81], [3.508, 9.333, 8.225], [3.264, 0.193, 7.331], [6.653, 6.576, 7.882], [2.259, 8.384, 7.762], [7.193, 7.799, 10.293], [8.494, 10.115, 15.992], [6.831, 9.001, 17.642], [4.453, 10.079, 11.144], [0.204, 7.961, 6.25], [1.962, 3.983, 9.82], [7.784, 2.256, 10.49], [6.183, 6.53, 12.421], [5.691, 0.616, 11.002], [1.49, 3.739, 12.492], [8.663, 4.085, 8.876], [6.937, 0.952, 10.018], [3.721, 9.805, 9.73], [5.001, 7.229, 17.689], [7.461, 5.514, 12.683], [2.042, 1.631, 8.97], [4.057, 9.998, 17.972], [9.102, 10.183, 6.455], [2.8, 1.732, 5.119], [9.939, 0.973, 8.684], [10.751, 9.192, 25.595], [5.708, 9.135, 21.82], [7.232, 2.325, 20.936], [7.25, 3.944, 25.597], [1.465, 10.588, 17.104], [2.004, 5.237, 25.969], [3.751, 2.469, 24.207], [9.1, 3.661, 22.634], [10.749, 10.443, 24.011], [3.751, 3.943, 25.595], [7.229, 3.925, 22.15], [10.053, 3.678, 19.004], [7.342, 5.457, 20.937], [0.463, 3.571, 22.065], [9.001, 2.798, 26.021], [3.751, 7.72, 24.209], [7.252, 7.719, 24.209], [8.999, 10.487, 25.969], [9.001, 6.607, 24.496], [9.06, 11.433, 22.407], [10.752, 7.721, 24.205], [2.0, 2.796, 26.019], [3.847, 2.117, 21.588], [6.308, 1.249, 17.077], [9.897, 2.984, 16.992], [10.827, 10.802, 21.686], [3.751, 9.193, 25.596], [5.5, 2.797, 26.021], [1.337, 8.948, 21.818], [5.702, 3.866, 17.971], [10.75, 2.47, 24.208], [2.17, 6.473, 22.313], [8.289, 9.281, 21.21], [5.501, 8.047, 26.021], [5.347, 9.019, 19.186], [7.25, 10.442, 24.012], [10.75, 5.194, 24.015], [8.022, 3.782, 18.699], [7.126, 10.856, 21.76], [6.665, 2.152, 18.919], [7.252, 9.192, 25.596], [10.643, 5.028, 20.739], [6.674, 7.622, 19.76], [5.497, 5.238, 25.97], [8.997, 5.239, 25.971], [4.387, 7.44, 15.281], [7.251, 2.47, 24.209], [5.442, 6.649, 22.428], [9.003, 8.046, 26.021], [5.501, 1.356, 24.496], [10.24, 8.326, 17.561], [5.426, 1.218, 22.486], [3.75, 5.193, 24.011], [3.934, 5.367, 21.807], [7.259, 7.497, 21.648], [2.0, 1.357, 24.494], [3.702, 8.263, 20.161], [5.5, 6.607, 24.497], [5.5, 10.487, 25.969], [8.999, 1.358, 24.496], [7.25, 5.192, 24.013], [3.329, 10.697, 21.004], [3.637, 9.076, 21.978], [1.999, 10.487, 25.967], [1.223, 7.143, 19.41], [9.104, 6.919, 22.415], [3.751, 10.441, 24.012], [10.751, 3.943, 25.597], [10.874, 7.047, 21.366], [2.0, 6.607, 24.497], [2.0, 8.047, 26.021], [1.428, 3.7, 18.28], [8.687, 9.701, 18.889], [10.347, 4.567, 14.924], [5.141, 3.788, 22.219], [8.55, 1.195, 18.69], [9.926, 4.151, 11.009], [9.927, 5.563, 17.994], [11.223, 7.886, 14.487], [1.357, 3.224, 16.089], [2.465, 7.909, 17.001], [10.553, 2.373, 20.556], [3.263, 2.327, 17.162], [0.498, 1.456, 14.84], [6.037, 10.219, 15.122], [4.643, 2.313, 19.789], [2.663, 3.818, 21.275], [2.878, 8.148, 13.624], [2.524, 9.986, 14.718], [3.375, 10.51, 12.223], [10.782, 9.718, 15.562], [3.962, 11.187, 16.133], [8.83, 6.358, 12.888], [6.675, 5.64, 18.748], [8.331, 4.001, 15.787], [10.725, 10.196, 19.777], [0.416, 10.045, 12.732], [6.511, 7.972, 15.883], [0.441, 5.944, 13.3], [7.25, 4.615, 13.994], [6.446, 10.636, 19.756], [4.569, 5.465, 19.903], [1.76, 1.632, 22.408], [9.338, 7.422, 19.802], [1.446, 7.805, 11.828], [1.806, 1.312, 13.188], [2.014, 9.247, 18.73], [3.575, 3.976, 18.644]]}, "run_times": ["melt and quench of 2 cells with the learned potential PET-MAD, 64 runs (180 atoms): 2,544 to 5,465 s each on 4 vCPUs (AMD EPYC, Intel Xeon).", "r²SCAN relaxation, 127 runs (180 atoms): 558 to 12,392 s each on 16 vCPUs (AMD EPYC, Intel Xeon).", "HSE06 single point, 4 runs (180 atoms): 775 to 987 s each on 16 vCPUs (AMD EPYC, Intel Xeon)."]}